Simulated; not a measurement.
{"formula": "Ba2BiBr", "space_group": "R-3m", "property": "relaxed structure and formation energy", "method": {"name": "r²SCAN+rVV10", "program": "dft"}, "notes": ["A learned potential took the relaxation's first steps, and DFT finished it. No distortion of lower symmetry was looked for, except any that an order of spins or orbitals brings, so the crystal may be unstable against one.", "The values with spin–orbit coupling rest on a further run, with no atom moved. All the others leave it out.", "The hull is built from a list of measured and predicted phases of these elements, in the same method. Most of those were relaxed by a learned potential and then loosely by DFT, which in a few left the potential's cell as it was.", "Without spin–orbit coupling, which lowers free atoms of Tl, Pb, Bi and Po, the cohesive energy is too high.", "The formation energy is relative to bcc Ba, rhombohedral Bi and solid Br₂.", "Without spin–orbit coupling, the gap in r²SCAN+rVV10 of a compound of Pb, Bi or Po can be far wider than the real one, as it is in PbTe and Bi₂Te₃.", "With spin–orbit coupling a gap in r²SCAN+rVV10 is usually too narrow, so it needn't be nearer the real one than the gap without."], "structure": {"cell": {"a": 5.061, "c": 22.89}, "sites": [["Ba", "6c", 0, 0, 0.2531], ["Bi", "3a", 0, 0, 0], ["Br", "3b", 0, 0, 0.5]], "relaxed_in": "r²SCAN+rVV10", "before_relaxation": {"source": "a calculated one, made by putting other elements into a structure from the Materials Project or the Crystallography Open Database and relaxing it with the learned potential PET-OMat", "space_group": "R-3m", "cell": {"a": 5.096, "c": 23.951}, "sites": [["Ba", "6c", 0, 0, 0.2554], ["Bi", "3a", 0, 0, 0], ["Br", "3b", 0, 0, 0.5]]}}, "values": {"formation_energy_eV_per_atom": -1.703, "energy_above_hull_meV_per_atom": 50, "cohesive_energy_eV_per_atom": 3.82, "band_gap_eV": 0.99, "gap_is_direct": false, "least_direct_gap_eV": 1.11, "density_g_per_cm3": 5.53, "volume_Å3_per_atom": 42.31, "magnetic_order": "none", "formation_energy_with_spin_orbit_eV_per_atom": -1.695, "band_gap_with_spin_orbit_eV": 0.55, "least_direct_gap_with_spin_orbit_eV": 0.8, "dimensions_of_bonding": 3, "is_polar": false, "nearest_neighbours_Å": {"Ba–Bi": 3.45, "Ba–Br": 3.53}, "neighbours": {"Ba": "3 Bi at 3.45 Å and 3 Br at 3.53 Å", "Bi": "6 Ba at 3.45 Å [octahedron, angles 86 to 94°]", "Br": "6 Ba at 3.53 Å [BrBa₆ octahedron]"}, "lowest_mixture_of_other_formulas": [{"formula": "Ba5Bi3Br", "space_group": "P6_3/mcm", "share_of_atoms": 0.75, "formation_energy_eV_per_atom": -1.485, "structure_is_from": "our own calculations"}, {"formula": "BaBr2", "space_group": "Pnma", "share_of_atoms": 0.25, "formation_energy_eV_per_atom": -2.556, "structure_is_from": "the Materials Project"}], "energy_above_that_mixture_meV_per_atom": 50}, "notes_on_the_results": {"notes": ["Through its 3 Br, Ba shares edges with 3 Ba, and corners with 9 Ba (Ba–Br–Ba 92 to 180°). That count leaves out Bi.", "Another structure of this formula, one from OQMD in space group C2/c, lies 5 meV per atom below the crystal, which counts as a tie, and its volume is about 2% larger.", "No moments survive from a start with parallel spins.", "The band gap is indirect, from Γ to the zone-boundary point k = (0, 0.5, 1). The least direct gap lies at the zone-boundary point k = (0, 0.5, 1). Here k is in the reciprocal axes of the conventional cell."], "on_the_method": {"known_error": "On compounds with a large volume per atom in our tests, it missed measured formation enthalpies by 0.06 eV per atom and volumes by 1.7% on average. Its competing phases and elements may have used any of our builds. Put on one zero, their energies agreed within 0.13 meV per atom in nine of ten, but about one magnetic run in fifty ended in another state."}}, "run_times": {"relaxation_and_ground_state": ["r²SCAN+rVV10 single point, 2 runs (4 atoms): 7 s (64 k-points, spin-polarised) and 7 s (108 k-points) on 4 vCPUs (Intel Xeon).", "r²SCAN+rVV10 relaxation, 3 runs (4 atoms): from 8 s (108 k-points, 2 steps) to 17 s (256 k-points, 4 steps) on 4 vCPUs (Intel Xeon), summing to 37 s.", "r²SCAN+rVV10 single point with band energies, 2 runs (4 atoms, 196 k-points): 8 s (bands at 8 k-points) and 16 s (bands at 98 k-points) on 4 vCPUs (Intel Xeon).", "r²SCAN+rVV10+SOC single point with band energies (4 atoms, 108 k-points, bands at 9 k-points): 14 s on 4 vCPUs (Intel Xeon).", "r²SCAN+rVV10+SOC single point with band energies (4 atoms, 108 k-points, with a search for the band edges over many further k-points): 5 s on 16 vCPUs (AMD EPYC).", "Together these used 7.3 vCPU-minutes."]}}